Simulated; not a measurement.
{"formula": "BaSi4O9", "space_group": "P-6c2", "property": "thermal expansion", "method": {"name": "the quasi-harmonic approximation to first order (Grüneisen's relation), by finite displacements in r²SCAN", "program": "The DFT code for the forces and stresses, with our own scripts for the phonons and their sums", "known_error": "In our test of r²SCAN on 31 insulators without moments, mostly simple and all bonded in three dimensions, the mean coefficient near 300 K was typically 9% from the measured one, and nine in ten were within 20%, while the seven whose axes were compared, all uniaxial, were typically 1 × 10⁻⁶/K off along an axis and 4 at worst, which a crystal that expands more may exceed."}, "notes": ["The phonons are frozen waves at 2 special wavevectors, in supercells of up to 112 atoms, with the crystal pulled and pushed by up to 0.8%.", "The modes and the stiffness are kept as at 0 K, so above 300 K a real crystal's coefficient usually rises further than these do.", "The full quasi-harmonic approximation, which lets the crystal soften as it swells and here, as a simplification, takes each frequency as a straight line in the strain, tends to overshoot in insulators.", "The listed modes are at the volume of 0 K, and their Grüneisen parameters are for pressure from all sides. A single mode's is less sure than a group's, above all at a low frequency.", "Left out are defects, melting and other changes of phase, and any anharmonicity beyond the modes' shift with strain.", "A mean coefficient is over the directions, and at one temperature unless a range is named. The bulk moduli are Reuss's bound. Those at 0 and 300 K are the static lattice's at those temperatures' volumes, so they have only the softening that comes from swelling. The modes are grouped by frequency, and their Grüneisen parameters are weighted by heat capacity. Those, the thermal pressures and any compliances are at the volume of 0 K with zero-point motion, and the mean coefficient is the thermal pressure over three times the modulus there.", "Wavevectors q are in the reciprocal axes of the conventional cell.", "The remaining notes are on the crystal's structure and ground state.", "The gap in r²SCAN is typically 20 to 30% too narrow, by our tests."], "values": {"mean_linear_expansion_at_300_K_1e-6_per_K": 3.0, "expansion_by_axis_at_300_K_1e-6_per_K": {"a": 5.2, "b": 5.2, "c": -1.4}, "thermal_pressure_by_axis_at_300_K_MPa_per_K": {"a": 1.5, "b": 1.5, "c": 0.53}, "compliances_at_0_K_per_TPa": {"S11 + S12": 3.82, "S13": -1.16, "S33": 4.0}, "mean_linear_expansion_by_temperature_1e-6_per_K": {"100 K": 1.0, "200 K": 2.1, "300 K": 3.0, "400 K": 3.7, "500 K": 4.1, "700 K": 4.6, "1000 K": 5.0, "1300 K": 5.1}, "mean_linear_expansion_from_300_to_1000_K_1e-6_per_K": 4.4, "fully_quasi_harmonic_expansion_at_300_K_1e-6_per_K": 3.0, "mean_gruneisen_parameter_at_300_K": 0.61, "mean_frequency_by_third_of_the_modes_cm-1": {"lowest": 184, "middle": 469, "highest": 898}, "gruneisen_parameter_by_third_of_the_modes": {"lowest": 0.5, "middle": 0.6, "highest": 1.0}, "part_of_mean_expansion_by_third_of_the_modes_1e-6_per_K": {"lowest": 1.3, "middle": 1.0, "highest": 0.7}, "thermal_pressure_at_300_K_MPa_per_K": 1.3, "zero_point_swelling_percent_of_volume": 0.68, "volume_at_300_K_Å3_per_atom": 12.39, "density_at_300_K_g_per_cm3": 3.77, "static_bulk_modulus_GPa": 146, "bulk_modulus_at_0_K_GPa": 143, "bulk_modulus_at_300_K_GPa": 142, "heat_capacity_at_constant_pressure_at_300_K_J_per_K_mol_atoms": 15.6, "specific_heat_at_300_K_J_per_g_K": 0.554, "calculated_wavevectors": [{"at": "q = (0, 0, 1/4)", "percent_of_zone": 25.0, "modes_as_cm-1_and_gruneisen_parameter": [[39, 1.0], [39, 1.0], [65, 1.3], [81, 3.2], [81, 3.2], [85, 1.1], [115, 2.4], [115, 2.4], [115, 1.7], [138, 0.2], [138, 0.2], [157, 1.1], [157, 1.1], [181, -0.86], [206, -0.01], [206, -0.01], [206, 0.59], [223, 0.74], [239, 0.11], [239, 0.11], [252, 0.3], [252, 0.3], [277, 0.04], [277, 0.04], [280, 0.03], [280, 0.03], [294, 0.52], [324, 0.19], [338, 0.48], [338, 0.48], [365, -0.16], [385, -0.04], [400, 0.1], [400, 0.1], [413, 0.15], [413, 0.15], [423, 0.85], [432, 0.54], [432, 0.54], [441, 0.88], [474, 0.82], [474, 0.82], [475, 0.89], [475, 0.89], [477, 0.74], [489, 0.58], [489, 0.58], [508, 0.76], [508, 0.76], [547, 0.4], [564, 0.62], [572, 0.36], [576, 0.89], [577, 1.29], [577, 1.29], [578, 0.57], [621, 1.41], [621, 1.41], [622, 0.84], [626, 0.95], [673, 0.87], [708, 0.74], [746, 0.77], [746, 0.77], [757, 0.82], [757, 0.82], [936, 0.98], [936, 0.98], [954, 1.05], [956, 1.06], [959, 1.04], [959, 1.04], [1000, 1.01], [1000, 1.01], [1017, 0.79], [1017, 0.79], [1026, 0.84], [1026, 0.84], [1031, 1.08], [1031, 1.08], [1044, 0.89], [1078, 0.86], [1142, 0.87], [1166, 0.88]]}, {"at": "q = (1/2, 0, 1/4)", "percent_of_zone": 75.0, "modes_as_cm-1_and_gruneisen_parameter": [[53, -1.6], [74, 1.4], [74, 0.3], [80, 1.6], [90, 2.3], [101, 0.7], [102, 2.0], [121, -1.1], [132, 1.4], [135, -1.8], [138, -0.4], [167, 0.6], [176, 0.65], [189, 1.06], [196, 0.78], [201, 0.31], [213, 0.82], [227, 0.25], [229, -0.07], [229, 0.71], [237, 0.51], [257, 0.37], [260, 0.01], [264, 0.19], [297, 0.5], [303, 0.26], [312, 0.44], [312, 0.08], [318, 0.2], [322, 0.22], [355, 0.6], [365, 0.45], [382, 0.58], [391, 0.29], [401, 0.0], [410, 0.41], [426, 0.66], [432, 0.58], [435, 0.64], [455, 0.42], [467, 0.68], [479, 0.74], [479, 0.79], [488, 0.64], [497, 0.56], [501, 0.6], [516, 0.55], [519, 1.02], [526, 0.88], [532, 1.01], [554, 0.64], [555, 0.22], [564, 0.26], [571, 0.7], [585, 0.95], [596, 0.91], [613, 0.92], [628, 1.32], [634, 1.29], [649, 1.08], [662, 1.05], [668, 1.2], [732, 0.7], [735, 0.75], [762, 0.79], [786, 0.77], [939, 0.97], [948, 1.03], [948, 0.99], [955, 1.05], [958, 1.04], [974, 0.98], [986, 1.06], [991, 1.07], [1016, 0.83], [1029, 1.05], [1030, 0.8], [1036, 0.99], [1048, 0.94], [1050, 0.83], [1054, 0.84], [1058, 0.9], [1109, 0.79], [1138, 0.88]]}]}, "structure": {"cell": {"a": 6.511, "c": 9.376}, "sites": [["Ba", "2a", 0, 0, 0], ["Si", "2c", "1/3", "2/3", 0], ["Si", "6k", 0.4544, 0.0328, 0.25], ["O", "6k", 0.4024, 0.2567, 0.25], ["O", "12l", 0.1102, 0.4395, 0.107]], "relaxed_in": "r²SCAN", "starting_structure": "a calculated one from the Materials Project"}, "ground_state": {"method": "r²SCAN", "program": "dft", "energy_above_hull_meV_per_atom": 9, "magnetic_order": "none"}, "notes_on_the_results": {"notes": ["As a check, a set that samples the zone more coarsely (one special wavevector, in a supercell of 112 atoms) gives a mean coefficient of 3.0 × 10⁻⁶/K and a mean Grüneisen parameter of 0.61, both at 300 K. Along an axis the two sets' coefficients differ by up to 0.4 × 10⁻⁶/K. Both sets were chosen by the learned potentials PET-OMAD and PET-MAD, which give 3.5 and 2.8 × 10⁻⁶/K for the mean coefficient at 300 K, on structures that the potentials relaxed and DFT didn't.", "In the coarser set of wavevectors, the Grüneisen parameters of the groups of modes differ by up to 0.01, and their mean frequencies by up to 1%.", "Modes with a negative Grüneisen parameter cancel 11% of what the rest adds to the mean coefficient. In the coarser set that share is 16%.", "In DFT the crystal has no imaginary mode at the wavevectors that were calculated for these numbers, near the volume that zero-point motion gives it. It is stable throughout the zone in the learned potentials PET-OMAD, PET-MAD and PET-OMat, on structures that the potentials relaxed and DFT didn't.", "A separate calculation of its harmonic spectrum, by frozen waves, found no imaginary mode at its own wavevectors."]}, "run_times": {"this_property": ["The learned potential PET-OMAD, relaxation, and quasi-harmonic phonons in supercells (28-atom unit cell): 6.6 min on 4 vCPUs (AMD EPYC).", "The learned potential PET-MAD, relaxation, and quasi-harmonic phonons in supercells (28-atom unit cell): 6.5 min on 4 vCPUs (AMD EPYC).", "The learned potential PET-OMat, relaxation, and quasi-harmonic phonons in supercells (28-atom unit cell): 10 min on 4 vCPUs (AMD EPYC).", "r²SCAN single point, 24 runs (28 atoms, 100 k-points): 16 to 35 s each on 4 vCPUs (AMD EPYC), summing to 8.8 min.", "r²SCAN single point, 212 runs (112 atoms): from 21 s (8 k-points) to 93 s (16 k-points) on 16 vCPUs, summing to 2.0 h.", "Together these used 35 vCPU-hours."]}}